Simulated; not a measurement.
{"formula": "Ba3P2S8", "space_group": "P-3m1", "property": "band gap under pressure", "method": {"name": "r²SCAN+rVV10, from cells of slightly less and more volume with the shape and atoms relaxed, at 0 K", "program": "dft", "known_error": "In our tests of r²SCAN on nine mostly stiff crystals without moments, the gap's dE/d ln V was on average 1.0 eV from the measured one and its dE/dP 7 meV per GPa, though a soft crystal's error per GPa can be many times that."}, "notes": ["The remaining notes are on the crystal's structure and ground state.", "The gap in r²SCAN+rVV10 is typically 20 to 30% too narrow, by our tests."], "values": {"gap_slope_with_pressure_meV_per_GPa": -43.7, "gap_slope_with_log_volume_eV": 1.73, "least_direct_gap_slope_with_log_volume_eV": 1.71, "hydrostatic_bulk_modulus_GPa": 39.5}, "structure": {"cell": {"a": 6.623, "c": 8.668}, "sites": [["Ba", "1a", 0, 0, 0], ["Ba", "2d", "1/3", "2/3", 0.3688], ["P", "2d", "1/3", "2/3", 0.7828], ["S", "2d", "1/3", "2/3", 0.0149], ["S", "6i", 0.1689, 0.8311, 0.692]], "relaxed_in": "r²SCAN+rVV10", "starting_structure": "a calculated one from the Materials Project"}, "ground_state": {"method": "r²SCAN+rVV10", "program": "dft", "energy_above_hull_meV_per_atom": 0, "band_gap_eV": 2.28, "magnetic_order": "none"}, "notes_on_the_results": {"notes": ["With 2% less and more volume (steps of 0.02 in ln V), and the shape and atoms relaxed, the pressure changes by +0.83 and −0.75 GPa, which is a bulk modulus of 39.5 GPa. Each 1% of volume changes a by 0.37% and c by 0.27%.", "The r²SCAN+rVV10 gap changes by −35 meV when squeezed and by +34 meV when stretched, so dE/d ln V is 1.73 eV and dE/dP is −43.7 meV per GPa.", "The gap stays direct, so the least direct gap has nearly the same slope."]}, "run_times": {"this_property": ["r²SCAN+rVV10 relaxation in a fixed cell, 5 runs (13 atoms, 144 k-points): from 6 s (1 step) to 11 s (6 steps) on 16 vCPUs (AMD EPYC), summing to 43 s.", "r²SCAN+rVV10 single point with band energies, 3 runs (13 atoms, 36 k-points, bands at 14 k-points): 8 to 9 s each on 4 vCPUs (AMD EPYC), summing to 26 s.", "Together these used 13 vCPU-minutes."]}}